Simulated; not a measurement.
{"material": "amorphous B₅₉H₄₁ at 1.688 g/cm³", "family": "covalent amorphous films", "design": {"base": "B", "second": "H", "second_percent": 41, "third": null, "third_percent": 0, "fourth": null, "fourth_percent": 0, "packing": 89}, "nominal_atomic_percent": {"B": 59.0, "H": 41.0}, "method": "One cell of this glass, which learned potentials quenched from the melt and DFT then relaxed. One cell's values scatter about the glass's. Springs hindered gas molecules from forming while it was hot, and where there is Si they also hinder any O from bonding to C or H. The density is an input. So fast a quench leaves far more dangling bonds than a real film has, and the composition may really crystallise or unmix. VASP then calculated the cells in r²SCAN+rVV10 at one k-point, without spin. A cell counts as relaxed if no force is over 0.15 eV/Å. A learned potential proposes how the ions follow a strain or a field, and directions in which it slides are pinned. That can leave one cell's modulus a fifth too high. The moduli are Voigt's averages, an upper bound. Neighbours are counted within 0.4 Å of the sum of their covalent radii but not across four-membered rings, and their means are over the atoms other than hydrogen. The mean bond length averages each kind of bond's median, and leaves out bonds to hydrogen. The formation energy is from the elements' crystals and molecules, whose runs had their own cutoff and k-meshes, with no correction. The electrons' responses are plain r²SCAN's. The spectrum is of independent electrons on a finer mesh, with the empty bands raised by HSE06's shift. The index is at 633 nm, from ε∞ in a finite field, with that spectrum's dispersion. A defect's absorption can pull a cell's index below √ε∞.", "check_against_measurements": {"summary": "Against measurements on deposited films, at their measured densities, this method's mean error, and its root-mean-square error in a change, were: Young's modulus 15% high and 31% (9 cases, and 4 with no value); index 31% high and 76% (10 cases, and 7 with no value); dielectric constant κ 4% low and 23% (13 cases, and 1 with no value). Over amorphous materials of all sorts, they were 1% high and 2% for 50 bond lengths, and 1% high and 13% for 53 coordination numbers. The index did no better than predicting no change. No formation energy or thermal conductivity was compared.", "properties": {"Young's modulus": {"bar": "missed, with an error in a change of 31%, against a bar of 22% and 143% for predicting no change", "least_change_taken_as_resolved": "37%"}, "dielectric constant κ": {"bar": "missed, with an error in a change of 23%, against a bar of 15% and 40% for predicting no change", "least_change_taken_as_resolved": "27%"}, "mean bond length": {"bar": "missed, with an error in a change of 2.7% among films, against a bar of 2% and 22% for predicting no change", "least_change_taken_as_resolved": "4%"}, "mean coordination number": {"bar": "missed, with an error in a change of 13% (15% among films), against a bar of 10% and 69% for predicting no change", "least_change_taken_as_resolved": "17%"}}, "failed": {"refractive index": "an error in a change of 76%, against a bar of 3.5% and 18% for predicting no change"}}, "atoms_in_the_cell": {"B": 81, "H": 57}, "density_g_per_cm3": 1.688, "mean_coordination": 6.086, "mean_bond_length_angstrom": 1.766, "formation_energy_ev_per_atom": 0.06, "pressure_gpa": 7.644, "electronic_dielectric_constant": 6.996, "hse06_gap_between_levels_at_gamma_ev": 1.128, "failures": ["It gave no ions' response. The learned potential, which proposes the ions' moves, kept sliding into other minima.", "It gave no elastic constants. The learned potential, which proposes the ions' moves, kept sliding into other minima."], "structure_from_the_learned_potential": {"cubic_cell_side_angstrom": 9.718, "positions_angstrom": {"B": [[2.084, 3.862, 9.41], [4.384, 9.047, 1.708], [0.294, 4.694, 6.728], [7.227, 8.597, 8.763], [9.518, 3.696, 5.333], [0.351, 1.351, 2.234], [3.617, 2.902, 8.787], [1.386, 9.695, 6.653], [7.978, 0.436, 8.347], [6.931, 1.339, 1.764], [2.265, 0.328, 8.064], [4.931, 1.75, 6.377], [7.6, 4.915, 3.384], [7.938, 3.466, 4.323], [2.272, 9.643, 3.83], [6.072, 1.844, 0.337], [7.395, 7.726, 1.018], [4.823, 4.31, 8.84], [3.547, 7.866, 5.753], [6.087, 7.649, 9.614], [8.119, 2.686, 5.907], [7.35, 5.311, 7.192], [3.857, 9.421, 8.292], [7.296, 1.954, 8.851], [3.901, 5.875, 8.577], [9.59, 5.656, 5.334], [3.311, 6.449, 0.554], [8.964, 6.025, 6.964], [7.173, 9.265, 1.958], [9.257, 3.191, 7.068], [2.145, 1.516, 6.82], [2.937, 5.34, 2.061], [4.727, 1.152, 4.72], [6.331, 4.352, 4.411], [1.766, 5.344, 0.798], [0.199, 1.504, 0.459], [1.658, 0.95, 1.158], [1.794, 0.893, 5.209], [6.731, 6.026, 4.353], [3.266, 8.294, 4.153], [8.41, 6.24, 4.135], [7.627, 3.461, 7.369], [6.677, 3.639, 5.934], [4.783, 2.931, 0.334], [2.684, 8.54, 7.163], [5.87, 8.318, 1.391], [4.802, 8.873, 4.888], [1.805, 8.947, 0.988], [5.152, 0.553, 7.567], [7.683, 6.456, 5.775], [0.387, 8.402, 0.14], [3.925, 0.02, 3.6], [1.167, 0.227, 9.387], [5.853, 0.249, 0.884], [7.759, 2.376, 0.678], [3.231, 8.171, 0.759], [1.978, 8.658, 5.316], [9.123, 0.084, 9.526], [9.393, 9.547, 2.744], [6.196, 5.328, 5.816], [3.665, 1.552, 7.73], [5.689, 0.273, 5.972], [2.288, 5.617, 8.946], [4.728, 8.765, 0.044], [9.2, 4.723, 3.896], [8.775, 4.615, 7.947], [3.111, 2.736, 0.688], [6.315, 0.548, 8.788], [0.527, 8.236, 1.92], [5.436, 4.423, 0.807], [2.254, 3.888, 1.518], [8.75, 8.78, 1.186], [3.068, 1.397, 4.066], [3.207, 4.416, 8.11], [4.563, 5.612, 1.677], [8.613, 0.806, 1.423], [3.37, 2.054, 5.669], [4.995, 5.873, 0.082], [4.053, 3.83, 1.833], [4.712, 8.706, 6.807], [1.342, 9.658, 2.506]], "H": [[6.694, 5.816, 8.01], [3.108, 4.331, 6.944], [2.267, 7.566, 7.676], [7.473, 4.846, 2.229], [4.377, 0.399, 2.416], [5.418, 7.823, 7.157], [3.633, 6.693, 5.819], [1.586, 2.497, 7.056], [5.561, 2.881, 6.311], [6.631, 1.76, 2.813], [7.711, 6.641, 1.378], [0.699, 3.101, 4.856], [7.938, 2.494, 3.669], [1.449, 4.737, 6.854], [8.065, 1.523, 5.773], [5.029, 8.044, 2.338], [2.844, 1.524, 1.089], [6.104, 6.413, 9.363], [5.491, 1.766, 4.055], [5.13, 5.64, 6.202], [6.842, 0.138, 5.783], [1.039, 7.962, 5.151], [7.01, 9.122, 3.126], [6.78, 2.883, 8.12], [5.123, 6.163, 2.548], [9.358, 7.004, 7.486], [1.493, 3.416, 2.272], [8.274, 0.383, 7.206], [7.51, 7.602, 6.043], [4.26, 6.583, 7.731], [1.088, 3.429, 8.982], [2.611, 5.696, 3.137], [7.821, 8.023, 7.916], [0.239, 9.478, 6.811], [3.213, 7.362, 3.44], [0.67, 7.204, 2.468], [8.156, 3.381, 1.129], [2.824, 2.278, 3.343], [0.776, 1.388, 4.871], [0.296, 2.272, 2.953], [5.735, 8.305, 4.453], [3.261, 3.22, 5.502], [6.044, 6.829, 3.863], [0.663, 5.702, 1.014], [0.063, 2.544, 9.668], [5.36, 3.891, 3.942], [0.04, 2.303, 7.616], [8.762, 7.219, 3.599], [0.333, 7.471, 9.146], [8.917, 4.727, 9.116], [1.47, 6.207, 8.356], [4.373, 3.324, 2.84], [6.578, 4.329, 1.024], [0.305, 4.577, 3.073], [8.933, 9.436, 3.828], [0.857, 6.273, 5.106], [5.632, 4.174, 8.024]]}}, "structure_relaxed_by_dft": {"cubic_cell_side_angstrom": 9.718, "positions_angstrom": {"B": [[2.056, 3.826, 9.331], [4.41, 9.017, 1.597], [0.288, 4.753, 6.936], [7.067, 8.597, 8.915], [0.028, 3.681, 5.486], [0.343, 1.317, 2.268], [3.593, 2.87, 8.758], [1.241, 0.037, 6.632], [7.892, 0.329, 8.389], [6.948, 1.326, 1.813], [2.196, 0.318, 8.022], [4.946, 1.745, 6.326], [8.044, 4.953, 3.37], [8.213, 3.491, 4.31], [2.262, 9.594, 3.891], [5.987, 1.799, 0.412], [7.439, 7.728, 0.995], [4.833, 4.283, 8.87], [3.446, 7.815, 5.891], [6.054, 7.493, 9.703], [8.254, 2.725, 5.912], [7.248, 5.363, 7.025], [3.754, 9.289, 8.109], [7.177, 1.917, 8.848], [3.905, 5.855, 8.551], [0.364, 5.496, 5.456], [3.295, 6.489, 0.519], [8.928, 6.108, 6.76], [7.207, 9.242, 2.013], [9.248, 3.241, 7.209], [2.066, 1.542, 6.782], [2.797, 5.418, 1.979], [4.658, 1.358, 4.695], [6.617, 4.386, 4.169], [1.664, 5.377, 0.695], [0.203, 1.538, 0.499], [1.646, 0.967, 1.182], [1.675, 0.891, 5.182], [7.011, 6.082, 4.188], [3.217, 8.236, 4.236], [8.745, 6.277, 4.467], [7.598, 3.525, 7.306], [6.819, 3.714, 5.765], [4.737, 2.918, 0.345], [2.386, 8.526, 7.155], [5.912, 8.248, 1.49], [4.756, 8.598, 4.965], [1.826, 8.963, 0.965], [5.092, 0.488, 7.527], [7.502, 6.554, 5.746], [0.384, 8.429, 0.131], [3.956, 9.704, 3.833], [1.163, 0.272, 9.384], [5.835, 0.227, 0.974], [7.733, 2.321, 0.651], [3.253, 8.217, 0.623], [1.894, 8.602, 5.376], [9.121, 0.123, 9.541], [9.398, 9.506, 2.755], [6.179, 5.355, 5.533], [3.624, 1.588, 7.594], [5.641, 0.264, 5.841], [2.235, 5.583, 8.841], [4.817, 8.708, 9.587], [9.55, 4.749, 4.057], [8.633, 4.726, 7.956], [3.028, 2.753, 0.68], [6.182, 0.495, 8.843], [0.541, 8.222, 1.906], [5.386, 4.398, 0.933], [2.168, 3.909, 1.462], [8.766, 8.786, 1.178], [3.013, 1.364, 4.107], [3.194, 4.404, 8.025], [4.479, 5.623, 1.72], [8.617, 0.793, 1.424], [3.33, 2.126, 5.688], [4.972, 5.862, 0.116], [3.94, 3.878, 1.879], [4.822, 8.668, 6.711], [1.372, 9.626, 2.523]], "H": [[6.567, 5.876, 7.832], [3.166, 4.294, 6.852], [1.922, 7.605, 7.734], [8.077, 4.926, 2.19], [4.291, 0.249, 2.447], [5.548, 7.825, 7.103], [3.467, 6.644, 6.041], [1.493, 2.507, 7.058], [5.675, 2.823, 6.232], [6.683, 1.74, 2.878], [7.786, 6.646, 1.353], [0.931, 3.034, 5.125], [8.23, 2.526, 3.643], [1.462, 4.827, 7.344], [8.171, 1.556, 5.788], [4.961, 7.993, 2.306], [2.833, 1.564, 1.194], [6.162, 6.273, 9.377], [5.322, 2.058, 4.02], [5.042, 5.539, 5.805], [6.783, 0.184, 5.54], [0.974, 7.885, 5.192], [7.017, 9.115, 3.184], [6.747, 2.786, 7.975], [4.977, 6.148, 2.651], [9.261, 7.107, 7.308], [1.363, 3.411, 2.145], [8.068, 0.405, 7.216], [7.224, 7.672, 6.026], [4.356, 6.581, 7.756], [1.086, 3.392, 8.884], [2.401, 5.819, 3.012], [7.424, 8.145, 7.853], [0.068, 9.647, 6.739], [3.194, 7.349, 3.462], [0.666, 7.164, 2.409], [8.097, 3.357, 1.069], [2.752, 2.176, 3.303], [0.662, 1.331, 4.771], [0.33, 2.242, 2.988], [5.629, 7.948, 4.524], [3.2, 3.29, 5.489], [6.534, 6.882, 3.47], [0.565, 5.738, 0.91], [0.068, 2.616, 0.096], [5.803, 3.854, 3.508], [9.642, 2.35, 7.853], [9.158, 7.29, 4.034], [0.288, 7.505, 9.132], [8.67, 4.939, 9.127], [1.355, 6.269, 8.453], [4.152, 3.407, 2.933], [6.509, 4.308, 1.264], [0.678, 4.661, 3.25], [8.927, 9.402, 3.835], [1.466, 5.91, 5.29], [5.668, 4.168, 8.081]]}}, "run_times": ["melt and quenches on learned NEPs in LAMMPS, and an anneal on PET-MAD-S 1.6, 6 runs (138 to 142 atoms): 10,803 to 11,289 s each on 4 vCPUs (AMD EPYC).", "r²SCAN+rVV10 relaxation in VASP, 6 runs (138 to 142 atoms): 597 to 2,754 s each on 16 vCPUs (AMD EPYC, Intel Xeon).", "r²SCAN response to a field in VASP, with no result, 2 runs: 2,338 to 2,545 s each on 16 vCPUs (AMD EPYC).", "r²SCAN+rVV10 elastic constants in VASP, 5 runs (138 to 142 atoms): 853 to 1,270 s each on 16 vCPUs (AMD EPYC, Intel Xeon).", "HSE06 levels in VASP, 4 runs (138 to 142 atoms): 64 to 79 s each on 16 vCPUs (AMD EPYC, Intel Xeon).", "r²SCAN optical spectrum in VASP, 4 runs (138 to 142 atoms): 212 to 286 s each on 16 vCPUs (AMD EPYC, Intel Xeon).", "r²SCAN response to a field in VASP, 2 runs (138 to 142 atoms): 652 to 950 s each on 16 vCPUs (AMD EPYC).", "r²SCAN+rVV10 force constants in VASP, with no result: 423 s on 16 vCPUs (AMD EPYC).", "r²SCAN+rVV10 elastic constants in VASP, with no result: 506 s on 16 vCPUs (AMD EPYC).", "r²SCAN+rVV10 force constants in VASP (142 atoms): 1,036 s on 16 vCPUs (AMD EPYC)."]}